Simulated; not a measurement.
{"material": "amorphous Si₄₈N₄₀H₁₂ at 2.403 g/cm³", "family": "covalent amorphous films", "design": {"base": "Si", "second": "N", "second_percent": 40, "third": "H", "third_percent": 12, "fourth": null, "fourth_percent": 0, "packing": 88}, "nominal_atomic_percent": {"H": 12.0, "N": 40.0, "Si": 48.0}, "method": "One cell of this glass, which learned potentials quenched from the melt and DFT then relaxed. One cell's values scatter about the glass's. Springs hindered gas molecules from forming while it was hot, and where there is Si they also hinder any O from bonding to C or H. The density is an input. So fast a quench leaves far more dangling bonds than a real film has, and the composition may really crystallise or unmix. VASP then calculated the cells in r²SCAN+rVV10 at one k-point, without spin. A cell counts as relaxed if no force is over 0.15 eV/Å. A learned potential proposes how the ions follow a strain or a field, and directions in which it slides are pinned. That can leave one cell's modulus a fifth too high. The moduli are Voigt's averages, an upper bound. Neighbours are counted within 0.4 Å of the sum of their covalent radii but not across four-membered rings, and their means are over the atoms other than hydrogen. The mean bond length averages each kind of bond's median, and leaves out bonds to hydrogen. The formation energy is from the elements' crystals and molecules, whose runs had their own cutoff and k-meshes, with no correction. The electrons' responses are plain r²SCAN's. The spectrum is of independent electrons on a finer mesh, with the empty bands raised by HSE06's shift. The index is at 633 nm, from ε∞ in a finite field, with that spectrum's dispersion. A defect's absorption can pull a cell's index below √ε∞.", "check_against_measurements": {"summary": "Against measurements on deposited films, at their measured densities, this method's mean error, and its root-mean-square error in a change, were: Young's modulus 15% high and 31% (9 cases, and 4 with no value); index 31% high and 76% (10 cases, and 7 with no value); dielectric constant κ 4% low and 23% (13 cases, and 1 with no value). Over amorphous materials of all sorts, they were 1% high and 2% for 50 bond lengths, and 1% high and 13% for 53 coordination numbers. The index did no better than predicting no change. No formation energy or thermal conductivity was compared.", "properties": {"Young's modulus": {"bar": "missed, with an error in a change of 31%, against a bar of 22% and 143% for predicting no change", "least_change_taken_as_resolved": "37%"}, "dielectric constant κ": {"bar": "missed, with an error in a change of 23%, against a bar of 15% and 40% for predicting no change", "least_change_taken_as_resolved": "27%"}, "mean bond length": {"bar": "missed, with an error in a change of 2.7% among films, against a bar of 2% and 22% for predicting no change", "least_change_taken_as_resolved": "4%"}, "mean coordination number": {"bar": "missed, with an error in a change of 13% (15% among films), against a bar of 10% and 69% for predicting no change", "least_change_taken_as_resolved": "17%"}}, "failed": {"refractive index": "an error in a change of 76%, against a bar of 3.5% and 18% for predicting no change"}}, "atoms_in_the_cell": {"H": 13, "N": 43, "Si": 52}, "density_g_per_cm3": 2.403, "youngs_modulus_gpa": 146.762, "mean_coordination": 3.442, "mean_bond_length_angstrom": 1.873, "formation_energy_ev_per_atom": -0.636, "pressure_gpa": -3.149, "static_dielectric_constant": 9.239, "refractive_index": 2.376, "bulk_modulus_gpa": 88.665, "shear_modulus_gpa": 59.945, "electronic_dielectric_constant": 5.691, "hse06_gap_between_levels_at_gamma_ev": 1.158, "failures": [], "structure_from_the_learned_potential": {"cubic_cell_side_angstrom": 11.278, "positions_angstrom": {"H": [[7.172, 4.764, 5.296], [3.518, 4.135, 8.78], [1.559, 2.743, 5.913], [6.852, 6.04, 8.077], [4.698, 9.446, 5.399], [4.872, 5.216, 6.655], [8.289, 3.818, 1.273], [7.078, 7.699, 1.873], [4.671, 3.317, 10.816], [7.914, 10.848, 4.685], [0.267, 2.959, 0.479], [5.425, 7.601, 6.883], [0.231, 7.801, 5.787]], "N": [[0.649, 4.389, 4.094], [6.717, 2.082, 0.698], [7.513, 6.506, 8.695], [10.707, 6.327, 7.765], [9.438, 4.318, 9.115], [6.069, 5.063, 0.886], [10.596, 6.184, 2.162], [3.41, 4.243, 4.772], [6.467, 10.023, 2.567], [10.595, 10.629, 10.116], [8.017, 1.008, 2.912], [9.087, 3.426, 4.027], [9.207, 8.162, 3.676], [9.921, 5.929, 4.918], [9.305, 10.882, 7.608], [8.159, 10.688, 0.299], [7.143, 3.94, 9.918], [10.328, 3.797, 6.474], [2.588, 6.192, 7.383], [2.152, 1.958, 3.528], [4.638, 7.6, 2.568], [7.936, 5.671, 2.962], [10.694, 1.695, 8.052], [6.218, 3.326, 3.341], [0.98, 3.946, 8.34], [10.736, 1.37, 2.86], [0.15, 10.315, 5.535], [7.044, 9.258, 7.806], [2.008, 8.864, 3.935], [0.885, 8.439, 8.831], [11.182, 6.485, 10.568], [8.331, 10.219, 5.382], [8.039, 2.48, 7.478], [8.586, 6.039, 0.097], [3.854, 6.999, 5.018], [8.863, 7.891, 6.507], [6.605, 8.022, 4.549], [9.626, 1.238, 5.415], [9.333, 8.333, 9.419], [2.506, 8.999, 6.7], [9.827, 8.51, 0.84], [2.166, 6.477, 2.557], [8.792, 1.51, 9.925]], "Si": [[3.052, 2.389, 2.047], [0.983, 2.264, 8.223], [8.172, 8.0, 8.149], [7.556, 4.267, 3.965], [10.658, 4.612, 7.966], [9.873, 0.481, 9.0], [3.919, 8.828, 9.663], [1.338, 9.195, 5.482], [9.393, 1.735, 3.729], [10.367, 4.29, 4.848], [5.156, 8.038, 5.507], [1.943, 3.321, 4.588], [8.191, 5.363, 9.811], [3.12, 7.509, 3.55], [3.933, 0.087, 10.201], [1.511, 5.715, 10.729], [3.624, 5.599, 5.967], [0.836, 5.321, 2.58], [0.918, 0.781, 3.164], [2.379, 7.885, 8.014], [3.508, 10.259, 7.448], [2.782, 6.968, 0.876], [0.989, 9.733, 2.718], [5.216, 11.238, 2.685], [4.699, 5.865, 1.717], [6.069, 3.57, 11.216], [8.062, 10.704, 2.09], [10.243, 6.948, 6.236], [7.737, 5.182, 1.328], [4.499, 4.008, 3.266], [2.327, 5.018, 8.665], [0.916, 9.928, 9.854], [5.886, 0.732, 9.207], [6.543, 1.508, 7.035], [10.082, 6.783, 0.582], [10.827, 7.419, 9.153], [6.183, 8.326, 2.842], [5.608, 9.835, 8.548], [3.474, 0.071, 1.163], [1.426, 3.814, 0.879], [9.402, 6.488, 3.388], [7.491, 0.88, 10.882], [9.974, 10.927, 5.979], [2.098, 9.396, 0.679], [8.179, 8.508, 5.026], [6.551, 1.852, 2.446], [8.335, 2.973, 9.098], [9.576, 2.282, 6.753], [7.675, 10.705, 7.067], [9.884, 9.256, 2.472], [2.176, 0.372, 8.812], [9.376, 9.552, 10.814]]}}, "structure_relaxed_by_dft": {"cubic_cell_side_angstrom": 11.278, "positions_angstrom": {"H": [[7.132, 4.8, 5.287], [3.516, 4.189, 8.825], [1.527, 2.749, 5.908], [6.864, 6.027, 8.056], [4.842, 9.348, 5.748], [4.821, 5.129, 6.665], [8.265, 3.799, 1.261], [7.075, 7.694, 1.85], [4.647, 3.338, 10.788], [7.891, 10.842, 4.658], [0.227, 3.021, 0.461], [5.564, 7.297, 6.875], [0.262, 7.767, 5.79]], "N": [[0.636, 4.387, 4.074], [6.676, 2.066, 0.689], [7.525, 6.497, 8.674], [10.709, 6.328, 7.754], [9.435, 4.312, 9.102], [6.053, 5.079, 0.873], [10.603, 6.198, 2.149], [3.392, 4.254, 4.72], [6.51, 10.035, 2.588], [10.588, 10.622, 10.099], [8.011, 1.015, 2.865], [9.063, 3.426, 4.023], [9.219, 8.177, 3.662], [9.913, 5.932, 4.904], [9.273, 10.897, 7.6], [8.152, 10.675, 0.272], [7.151, 3.939, 9.933], [10.325, 3.802, 6.467], [2.568, 6.205, 7.368], [2.148, 1.96, 3.521], [4.644, 7.62, 2.564], [7.946, 5.663, 2.948], [10.697, 1.693, 8.052], [6.191, 3.33, 3.33], [0.981, 3.948, 8.333], [10.741, 1.346, 2.888], [0.12, 10.312, 5.517], [7.021, 9.24, 7.762], [1.996, 8.867, 3.932], [0.88, 8.446, 8.835], [11.169, 6.482, 10.549], [8.308, 10.234, 5.374], [8.028, 2.488, 7.462], [8.594, 6.034, 0.092], [3.886, 7.001, 5.02], [8.881, 7.901, 6.491], [6.622, 8.001, 4.534], [9.634, 1.249, 5.401], [9.32, 8.334, 9.408], [2.496, 9.046, 6.703], [9.838, 8.52, 0.833], [2.176, 6.491, 2.568], [8.776, 1.505, 9.921]], "Si": [[3.049, 2.361, 2.033], [0.97, 2.258, 8.336], [8.169, 7.998, 8.126], [7.537, 4.275, 3.962], [10.651, 4.614, 7.955], [9.856, 0.487, 8.995], [3.932, 8.781, 9.669], [1.354, 9.248, 5.472], [9.367, 1.736, 3.706], [10.352, 4.287, 4.838], [5.25, 7.935, 5.583], [1.926, 3.319, 4.586], [8.193, 5.359, 9.805], [3.143, 7.536, 3.557], [3.976, 0.117, 10.22], [1.496, 5.753, 10.728], [3.615, 5.594, 5.949], [0.838, 5.339, 2.569], [0.927, 0.775, 3.194], [2.377, 7.917, 8.008], [3.572, 10.308, 7.392], [2.771, 7.007, 0.878], [1.003, 9.742, 2.696], [5.149, 11.185, 3.06], [4.696, 5.889, 1.711], [6.052, 3.559, 11.208], [8.049, 10.696, 2.067], [10.263, 6.957, 6.217], [7.732, 5.174, 1.316], [4.494, 4.007, 3.25], [2.313, 5.047, 8.664], [0.921, 9.952, 9.842], [5.884, 0.715, 9.163], [6.502, 1.565, 6.996], [10.081, 6.796, 0.571], [10.82, 7.427, 9.136], [6.203, 8.358, 2.83], [5.613, 9.793, 8.59], [3.652, 0.051, 1.221], [1.424, 3.828, 0.859], [9.399, 6.498, 3.374], [7.45, 0.868, 10.865], [9.944, 10.936, 5.973], [2.146, 9.437, 0.662], [8.185, 8.518, 5.011], [6.472, 1.797, 2.448], [8.324, 2.967, 9.093], [9.571, 2.288, 6.746], [7.63, 10.734, 7.059], [9.901, 9.278, 2.462], [2.218, 0.37, 8.811], [9.362, 9.555, 10.804]]}}, "run_times": ["melt and quenches on learned NEPs in LAMMPS, and an anneal on PET-MAD-S 1.6, 6 runs (107 to 111 atoms): 4,183 to 10,450 s each on 4 vCPUs (AMD EPYC).", "r²SCAN+rVV10 relaxation in VASP, 6 runs (107 to 111 atoms): 430 to 1,419 s each on 16 vCPUs (AMD EPYC, Intel Xeon).", "r²SCAN response to a field in VASP, 3 runs (108 atoms): 1,183 to 1,389 s each on 16 vCPUs (AMD EPYC, Intel Xeon).", "r²SCAN response to a field in VASP (again, by damped steps, as the Born charges had missed their sum rule), 2 runs (108 atoms): 2,803 to 4,404 s each on 16 vCPUs (AMD EPYC, Intel Xeon).", "r²SCAN+rVV10 force constants in VASP, 3 runs (108 atoms): 725 to 821 s each on 16 vCPUs (AMD EPYC).", "r²SCAN+rVV10 elastic constants in VASP, 6 runs (107 to 111 atoms): 783 to 1,665 s each on 16 vCPUs (AMD EPYC).", "HSE06 levels in VASP, 4 runs (107 to 108 atoms): 90 to 141 s each on 16 vCPUs (AMD EPYC).", "r²SCAN optical spectrum in VASP, 4 runs (107 to 108 atoms): 364 to 766 s each on 16 vCPUs (AMD EPYC).", "r²SCAN response to a field in VASP, with no result: 102 s on 16 vCPUs (AMD EPYC)."]}